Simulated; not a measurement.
{"formula": "Hg3Se2Br2", "space_group": "C2/m", "property": "relaxed structure and ground state", "method": {"name": "PBEsol", "program": "VASP 6.6.1", "in_general": "The crystal is relaxed with density functional theory in VASP, a plane-wave PAW code, using PBEsol, a GGA functional, with spin. DFT starts from a learned potential's guess (PET-MAD or PET-OMat) where that lies near the starting structure, and from the starting structure too where the guess goes far. A few collinear magnetic orders are tried wherever a moment survives, and the relaxation keeps the starting symmetry unless such an order lowers it. All this is at 0 K, for perfectly ordered crystals, without zero-point energy, spin–orbit coupling, a Hubbard U or long-range dispersion forces. VASP gives the energies, forces and stresses, and our own optimiser moves the atoms and the cell, with the stress corrected for the finite cutoff."}, "structure": {"cell": {"a": 17.371, "b": 9.349, "c": 9.947, "beta": 90.9}, "sites": [["Hg", "4e", 0.25, 0.25, 0], ["Hg", "4g", 0, 0.2432, 0], ["Hg", "4i", 0.2305, 0, 0.2862], ["Hg", "4i", 0.4734, 0, 0.7219], ["Hg", "8j", 0.1218, 0.2179, 0.7046], ["Se", "8j", 0.0218, 0.233, 0.2515], ["Se", "8j", 0.2338, 0.2664, 0.2517], ["Br", "4i", 0.1189, 0, 0.5046], ["Br", "4i", 0.1269, 0, 0.9716], ["Br", "4i", 0.3785, 0, 0.4675], ["Br", "4i", 0.3772, 0, 0.0222]], "relaxed_in": "PBEsol", "starting_structure": "a measured one from the Crystallography Open Database", "before_relaxation": {"space_group": "C2/m", "cell": {"a": 17.529, "b": 9.408, "c": 9.775, "beta": 90.49}, "sites": [["Hg", "4e", 0.25, 0.25, 0], ["Hg", "4g", 0, 0.2354, 0], ["Hg", "4i", 0.227, 0, 0.2855], ["Hg", "4i", 0.4751, 0, 0.7295], ["Hg", "8j", 0.124, 0.2236, 0.7012], ["Se", "8j", 0.0182, 0.2355, 0.2549], ["Se", "8j", 0.2347, 0.264, 0.254], ["Br", "4i", 0.1176, 0, 0.51], ["Br", "4i", 0.1259, 0, 0.9776], ["Br", "4i", 0.3757, 0, 0.4783], ["Br", "4i", 0.3769, 0, 0.025]]}}, "values": {"volume_Å3_per_atom": 28.84, "density_g_per_cm3": 7.56, "formation_energy_eV_per_atom": -0.352, "band_gap_eV": 1.25, "least_direct_gap_eV": 1.36, "magnetic_order": "none"}, "measured": ["Measured at an unlisted temperature: a = 17.529 Å, b = 9.408 Å, c = 9.775 Å and β = 90.49° (Journal of Alloys and Compounds 365, 121, 2004; COD 1532891). The relaxed volume is 0.2% larger. In the measured cell, the relaxed fractional coordinates put every atom within 0.12 Å of its measured place."], "notes_on_the_results": {"notes": ["Relaxed Hg₃Se₂Br₂: space group C2/m, 28 atoms in the primitive cell, 28.84 Å³ per atom, 7.56 g/cm³", "Neighbours: Hg1, Hg2 and Hg4 have 2 Se at 2.51 to 2.53 Å (167 to 180° apart) and 4 Br at 3.00 to 3.61 Å. Hg3 has 2 Se at 2.52 Å (164° apart), 4 Br (2 at 2.93 to 3.12 and 2 at 3.59 to 3.69 Å) and 4 Hg (2 at 3.68 and 2 at 3.70 Å). Hg5 has 2 Se at 2.54 Å (159° apart), 4 Br (3 at 2.85 to 3.35 and 1 at 3.79 Å) and 4 Hg at 3.66 to 3.69 Å. Se1 and Se2 have 3 Hg at 2.51 to 2.54 Å. Br1 has 3 Hg (2 at 2.85 and 1 at 2.93 Å). Br2 has 7 Hg (4 at 3.18, 2 at 3.35 and 1 at 3.59 Å). Br3 has 5 Hg at 3.00 to 3.21 Å. Br4 has 9 Hg at 3.22 to 3.79 Å.", "Formation energy: −0.352 eV per atom, from solid Hg (space group R-3m), trigonal Se (space group P3_121) and solid Br₂ (space group Cmce).", "Magnetism: no moments survive from a start with parallel spins.", "Band gap (PBEsol): 1.25 eV, indirect, from the zone-boundary point k = (1, 0, 0) to Γ. The least direct gap is 1.36 eV, at Γ. Here k is in the reciprocal axes of the conventional cell."]}, "run_times": {"this_calculation": ["VASP, PBEsol single point (28 atoms, 6 k-points, spin-polarised, light settings): 3.0 min on 32 vCPUs (AMD EPYC).", "The learned potential PET-OMat, finite-difference Hessian to precondition DFT's relaxation, 2 runs (28 atoms): 10 to 12 s each on 4 vCPUs (AMD EPYC).", "VASP, PBEsol relaxation, 2 runs (28 atoms): 12 min (6 k-points, 6 steps) and 51 min (36 k-points, 8 steps) on 32 vCPUs.", "VASP, PBEsol single point with band energies (28 atoms, 18 k-points, bands at 60 k-points): 18 min on 32 vCPUs (AMD EPYC).", "Together these used 44 vCPU-hours."]}}